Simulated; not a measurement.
{"material": "amorphous Si₇₃Ba₂₁Y₆ oxynitride with 60% N", "nominal_atomic_percent": {"Ba": 8.92, "N": 34.51, "O": 23.01, "Si": 31.01, "Y": 2.55}, "how_its_cells_were_made": "The learned potential PET-MAD-S 1.6 cooled 6 melts of about 100 atoms (starting temperature 3900 to 4300 K) at 85 to 94 K/ps, with its pressure corrected to DFT's, to 45% of their starting temperature, and then to 300 K in a few ps. VASP, in r²SCAN+rVV10 without spin, then relaxed each glass's atoms and volume at 0 K. Springs kept the hot anions from pairing. So fast a quench leaves more disorder than a real glass has, and the composition may really crystallise or unmix.", "cell": "Number 3 of 6. One cell's values scatter about the glass's.", "atoms_in_the_cell": {"Ba": 9, "N": 35, "O": 23, "Si": 31, "Y": 3}, "structure": {"method": "A learned potential's quench, last relaxed in r²SCAN+rVV10 by our DFT code.", "cubic_cell_side_angstrom": 11.316, "positions_angstrom": {"Ba": [[7.25, 5.52, 10.3], [9.44, 10.0, 10.31], [4.53, 6.37, 6.58], [3.91, 9.96, 5.53], [6.67, 10.92, 2.44], [5.78, 7.32, 1.81], [0.19, 10.56, 7.55], [1.58, 4.05, 8.73], [10.64, 8.17, 2.46]], "N": [[10.31, 3.06, 7.91], [7.38, 0.49, 11.21], [2.33, 10.8, 3.24], [6.2, 11.21, 5.13], [10.91, 11.0, 1.06], [4.04, 10.07, 9.88], [9.14, 2.64, 10.59], [3.47, 3.17, 1.32], [2.46, 6.04, 4.79], [3.2, 6.24, 8.77], [4.48, 9.67, 1.62], [9.92, 4.25, 1.64], [7.88, 3.76, 8.16], [4.98, 3.74, 7.92], [9.7, 6.07, 3.72], [8.27, 0.86, 8.55], [1.99, 3.18, 5.47], [9.52, 6.13, 6.75], [3.28, 2.5, 9.84], [3.3, 5.96, 2.05], [1.61, 0.56, 5.7], [6.65, 2.63, 5.74], [2.78, 7.39, 10.97], [9.19, 3.92, 5.57], [5.53, 7.63, 9.83], [2.11, 8.07, 2.47], [1.78, 8.83, 8.7], [0.64, 6.11, 0.98], [2.27, 10.13, 0.45], [7.7, 4.11, 3.39], [4.81, 5.38, 11.19], [1.11, 4.04, 3.09], [8.98, 8.74, 5.36], [11.31, 1.08, 3.54], [1.02, 11.18, 9.86]], "O": [[0.05, 9.89, 4.7], [6.69, 10.19, 9.24], [10.12, 7.78, 11.19], [5.63, 1.28, 8.99], [0.58, 6.54, 9.53], [3.49, 1.55, 7.38], [7.08, 2.99, 1.0], [9.47, 0.08, 5.86], [10.0, 5.2, 10.42], [8.92, 8.66, 8.01], [4.33, 0.79, 0.44], [4.38, 7.74, 4.05], [5.38, 9.11, 7.43], [6.78, 5.0, 6.1], [8.96, 1.41, 1.88], [9.31, 10.56, 3.25], [8.01, 6.16, 1.54], [0.18, 4.85, 5.53], [5.41, 4.54, 2.37], [4.07, 1.62, 4.83], [6.01, 1.99, 3.25], [0.44, 3.6, 0.22], [1.82, 1.4, 0.76]], "Si": [[4.38, 2.31, 8.62], [5.33, 9.14, 9.08], [1.04, 11.18, 4.23], [4.2, 6.58, 10.17], [2.2, 6.9, 1.14], [5.76, 1.47, 4.86], [4.03, 10.52, 0.22], [7.56, 3.92, 5.04], [9.28, 4.3, 7.28], [10.0, 5.43, 5.17], [8.81, 5.21, 2.56], [10.23, 0.45, 2.37], [3.28, 2.05, 0.1], [3.08, 6.91, 3.52], [6.5, 3.37, 2.47], [2.04, 7.31, 9.36], [9.72, 10.17, 4.83], [6.42, 3.66, 7.16], [1.59, 4.64, 4.64], [2.26, 9.95, 9.86], [9.16, 7.79, 6.71], [10.13, 3.81, 0.0], [8.16, 1.83, 0.48], [1.02, 0.05, 0.23], [2.79, 9.62, 2.1], [2.81, 1.79, 5.94], [10.97, 6.48, 10.87], [4.16, 4.68, 1.26], [6.91, 0.49, 9.59], [8.94, 2.41, 8.81], [0.34, 4.53, 1.7]], "Y": [[2.35, 2.11, 2.91], [7.46, 10.57, 6.88], [11.05, 2.39, 5.47]]}}, "density": {"method": "The volume that VASP's r²SCAN+rVV10 gave after the learned potential's quench.", "known_error": "It was 4% from the measured density (root mean square) in 45 oxide glasses and dense films.", "g_per_cm3": 3.7}, "thermal_conductivity": {"method": "Calculated by the harmonic theory of Allen and Feldman, in r²SCAN+rVV10 without spin, by our plane-wave PAW DFT code. That relaxed the cell's atoms again at its volume, to 0.003 eV/Å, and found its force constants by perturbation theory, at 500 eV and Γ. They were interpolated to 4×4×4 wavevectors, with the long-ranged forces of the Born charges. A mode's diffusivity sums its couplings to the others by the heat flux, and we gave that sum's delta function a Gaussian's standard deviation of 1.4 meV, which is four spacings of the lower half of the modes. The modes have Bose–Einstein statistics, and the structure is frozen at every temperature. Anharmonicity, the long free paths of sound waves, any electrons' heat and a film's interfaces are left out.", "known_error": "It usually reads low, and it failed its check on films. For about 55 bulk oxide glasses at room temperature, it gave a median 0.8 of the measured value, and 0.65 to 1.1 for eight in ten. About a quarter of those were measured as diffusivities, which we multiplied by our own heat capacities. For 19 oxide and nitride films the median was 0.8 too, but that range was 0.5 to 1.6, and it predicted the changes between one laboratory's films no better than assuming none. In–Zn and In–Ga–Zn oxides read 0.45 to 0.75, and no oxide of Hf or Zr could be checked. Other temperatures are nearly unchecked, and the cold values can be much lower still, as Si₃N₄'s was at 100 K.", "at_300_k_w_per_m_k": 0.662, "along_x_y_and_z_at_300_k_w_per_m_k": [0.655, 0.676, 0.654], "by_temperature_w_per_m_k": {"100 K": 0.308, "150 K": 0.438, "200 K": 0.534, "250 K": 0.607, "300 K": 0.662, "400 K": 0.737, "500 K": 0.784, "600 K": 0.814}}, "dielectric_response": {"method": "Perturbation theory in r²SCAN+rVV10 by our DFT code, on a shifted 2×2×2 mesh, with the ions' part from the harmonic modes at Γ. One soft mode can dominate that part in a cell.", "known_error": "These weren't themselves checked against measurements. In 356 oxide cells both constants were a median 2% above those of a method in VASP, whose static constant erred by about 25% against measured oxides. That one was 1.6 to 1.8 times too high for five of nine films with much La or Zr, and only 0.4 to 0.6 of the four highest measured constants, those of Nb₂O₅, SrTa₂O₆, LaLuO₃ and a bismuth borate.", "electronic_dielectric_constant": 3.53, "static_dielectric_constant": 10.0, "mean_born_charges_e": {"Ba": 2.68, "N": -2.35, "O": -2.02, "Si": 3.03, "Y": 3.54}}, "run_times": ["r²SCAN+rVV10 relaxation, perturbation theory with a field and Allen–Feldman sums in our DFT code (101 atoms): 517 s on 16 vCPUs (AMD EPYC)."]}